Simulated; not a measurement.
{"formula": "WMo", "space_group": "Pm-3m", "property": "a calculation that gave no result", "of": {"calculation": "a search for hops in a learned potential", "settings": {"ion": "Mo", "by": "vacancy"}}, "method": {"name": "a search for hops in a learned potential, for the crystal as relaxed in r²SCAN", "program": "UPET 0.3.1, and the DFT code"}, "structure": {"cell": {"a": 3.159}, "sites": [["W", "1a", 0, 0, 0], ["Mo", "1b", 0.5, 0.5, 0.5]], "relaxed_in": "r²SCAN", "starting_structure": "a calculated one from the Open Quantum Materials Database"}, "ground_state": {"method": "r²SCAN", "program": "dft", "energy_above_hull_meV_per_atom": 0, "magnetic_order": "none"}, "notes_on_the_results": {"notes": ["No barrier is given for Mo by vacancies, since the lowest path that was found between Mo's own sites needs a hop of 3.16 Å, while W's lie 2.74 Å from them, so that a cycle of jumps through those, which isn't tried, may be lower. So DFT had no sound path to calculate. The search ran in the learned potential PET-MAD, in a supercell of 54 atoms that repeats every 9.5 Å, with the crystal's lattice held. The vacancy and its saddles were then relaxed again in a cell of 216 atoms (16.4 Å), whose energies are given. Energies are counted from the vacancy's lowest form. The lowest hop is one of 3.16 Å along ⟨100⟩, with its saddle at 4.10 eV. Of 2 candidate hops, 1 was followed to a saddle. The search dropped 1 of the 2 beforehand, for lying over about 5 eV halfway or for sliding to another resting place. As the potential relaxes them, without DFT, the hops that it followed to a saddle cross the crystal in all three directions at 4.10 eV, which fails a check and may be far off. That figure doesn't count as a value. Every barrier, place, length and energy here, but the perfect crystal's, comes from structures that the learned potential relaxed and DFT didn't. Within one search, any second potential only recalculates the energies, with no atom moved, and its figures aren't given here."]}, "run_times": {"this_calculation": ["The learned potential PET-MAD, relaxations and nudged elastic bands for a vacancy's hops, then single points of the smaller cell in PET-OMat (53 atoms, at least 1 path, minima and saddles relaxed again with 215 atoms): 50 s on 16 vCPUs (AMD EPYC)."]}}